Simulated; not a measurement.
{"material": "amorphous In₇₉Ga₂₁ oxide", "nominal_atomic_percent": {"Ga": 8.4, "In": 31.6, "O": 60.0}, "how_its_cells_were_made": "The learned potential PET-MAD-S 1.6 cooled 6 melts of about 100 atoms (starting temperature 3300 to 4000 K) at 73 to 89 K/ps, with its pressure corrected to DFT's, to 45% of their starting temperature, and then to 300 K in a few ps. VASP, in r²SCAN+rVV10 without spin, then relaxed each glass's atoms and volume at 0 K. Springs kept the hot anions from pairing. So fast a quench leaves more disorder than a real glass has, and the composition may really crystallise or unmix.", "cell": "Number 6 of 6. One cell's values scatter about the glass's.", "atoms_in_the_cell": {"Ga": 8, "In": 32, "O": 60}, "structure": {"method": "A learned potential's quench, last relaxed in r²SCAN+rVV10 by our DFT code.", "cubic_cell_side_angstrom": 10.87, "positions_angstrom": {"Ga": [[6.79, 6.24, 5.21], [5.31, 1.29, 3.9], [4.38, 4.59, 3.79], [1.31, 6.44, 8.8], [1.45, 7.79, 3.99], [4.58, 7.26, 2.28], [5.24, 5.81, 10.68], [7.25, 6.27, 8.69]], "In": [[9.46, 3.55, 8.3], [1.12, 1.23, 7.99], [9.33, 3.16, 5.06], [6.11, 3.49, 6.22], [2.39, 0.29, 2.55], [10.77, 0.25, 4.91], [10.48, 9.1, 1.88], [7.09, 4.27, 2.33], [4.05, 2.81, 0.8], [6.97, 9.64, 9.3], [1.98, 6.23, 1.26], [9.71, 0.64, 10.25], [4.64, 7.93, 8.4], [4.42, 9.22, 5.17], [3.67, 4.22, 8.2], [7.72, 9.23, 4.65], [8.42, 0.69, 7.17], [7.51, 8.09, 1.29], [6.89, 2.85, 10.21], [2.86, 1.76, 5.5], [5.19, 10.48, 0.92], [10.23, 8.57, 9.29], [1.49, 3.41, 2.85], [1.31, 4.8, 5.87], [8.25, 0.67, 2.31], [9.55, 6.62, 6.65], [9.76, 5.96, 3.49], [2.65, 9.87, 10.02], [9.67, 5.89, 10.76], [1.16, 3.44, 10.58], [1.95, 8.97, 7.05], [4.82, 0.94, 8.25]], "O": [[3.01, 9.83, 1.14], [7.48, 5.62, 6.89], [0.38, 6.62, 5.07], [8.04, 4.67, 4.2], [10.13, 0.22, 1.3], [10.3, 1.68, 6.72], [6.73, 6.92, 10.59], [0.65, 10.25, 9.41], [5.09, 5.83, 8.81], [0.02, 4.18, 4.06], [7.93, 2.68, 6.53], [2.82, 3.89, 4.67], [1.54, 0.01, 6.3], [8.05, 4.6, 9.57], [9.41, 8.16, 0.31], [0.33, 7.22, 2.49], [5.63, 5.88, 2.96], [1.97, 2.07, 1.2], [3.3, 4.37, 2.17], [9.07, 6.87, 8.76], [8.58, 9.23, 2.77], [2.62, 8.04, 8.87], [8.52, 5.9, 1.71], [2.9, 7.09, 2.98], [6.06, 8.04, 5.03], [2.92, 0.82, 8.97], [0.12, 4.88, 9.3], [3.77, 0.05, 4.25], [4.86, 9.58, 9.85], [3.92, 6.79, 0.57], [6.54, 0.03, 7.67], [2.66, 8.14, 5.34], [3.08, 4.06, 10.18], [2.18, 2.92, 7.13], [0.02, 2.19, 9.48], [9.41, 1.45, 3.89], [8.95, 10.14, 8.83], [10.18, 4.57, 6.63], [8.51, 7.18, 4.88], [5.28, 1.47, 10.42], [5.2, 5.2, 5.47], [0.34, 7.69, 7.62], [1.44, 1.56, 3.95], [5.64, 8.71, 2.13], [0.82, 7.06, 10.5], [0.51, 4.68, 1.27], [4.49, 1.21, 2.15], [9.17, 10.05, 5.86], [8.36, 1.85, 9.13], [0.89, 9.66, 3.52], [7.28, 10.24, 0.47], [5.73, 4.2, 0.56], [5.39, 3.06, 8.19], [5.67, 3.15, 3.65], [4.06, 9.61, 7.17], [6.67, 7.99, 8.07], [6.75, 0.17, 3.79], [4.92, 1.75, 5.82], [2.36, 5.68, 7.5], [7.8, 2.49, 1.32]]}}, "density": {"method": "The volume that VASP's r²SCAN+rVV10 gave after the learned potential's quench.", "known_error": "It was 4% from the measured density (root mean square) in 45 oxide glasses and dense films.", "g_per_cm3": 6.71}, "thermal_conductivity": {"method": "Calculated by the harmonic theory of Allen and Feldman, in r²SCAN+rVV10 without spin, by our plane-wave PAW DFT code. That relaxed the cell's atoms again at its volume, to 0.003 eV/Å, and found its force constants by perturbation theory, at 500 eV and Γ. They were interpolated to 4×4×4 wavevectors, with the long-ranged forces of the Born charges. A mode's diffusivity sums its couplings to the others by the heat flux, and we gave that sum's delta function a Gaussian's standard deviation of 1 meV, which is four spacings of the lower half of the modes. The modes have Bose–Einstein statistics, and the structure is frozen at every temperature. Anharmonicity, the long free paths of sound waves, any electrons' heat and a film's interfaces are left out.", "known_error": "It usually reads low, and it failed its check on films. For about 55 bulk oxide glasses at room temperature, it gave a median 0.8 of the measured value, and 0.65 to 1.1 for eight in ten. About a quarter of those were measured as diffusivities, which we multiplied by our own heat capacities. For 19 oxide and nitride films the median was 0.8 too, but that range was 0.5 to 1.6, and it predicted the changes between one laboratory's films no better than assuming none. In–Zn and In–Ga–Zn oxides read 0.45 to 0.75, and no oxide of Hf or Zr could be checked. Other temperatures are nearly unchecked, and the cold values can be much lower still, as Si₃N₄'s was at 100 K.", "cautions": ["Some of these results are doubtful; see the notes after them."], "at_300_k_w_per_m_k": 0.809, "along_x_y_and_z_at_300_k_w_per_m_k": [0.872, 0.754, 0.8], "by_temperature_w_per_m_k": {"100 K": 0.442, "150 K": 0.589, "200 K": 0.691, "250 K": 0.761, "300 K": 0.809, "400 K": 0.865, "500 K": 0.895, "600 K": 0.913}, "notes_on_the_results": {"cautions": ["In this cell, the Bragg reflections are near or over our limit for a glass, so there may be some crystalline order."]}}, "dielectric_response": {"method": "Perturbation theory in r²SCAN+rVV10 by our DFT code, on a shifted 2×2×2 mesh, with the ions' part from the harmonic modes at Γ. One soft mode can dominate that part in a cell.", "known_error": "These weren't themselves checked against measurements. In 356 oxide cells both constants were a median 2% above those of a method in VASP, whose static constant erred by about 25% against measured oxides. That one was 1.6 to 1.8 times too high for five of nine films with much La or Zr, and only 0.4 to 0.6 of the four highest measured constants, those of Nb₂O₅, SrTa₂O₆, LaLuO₃ and a bismuth borate.", "electronic_dielectric_constant": 4.41, "static_dielectric_constant": 18.9, "mean_born_charges_e": {"Ga": 3.05, "In": 3.25, "O": -2.14}}, "run_times": ["r²SCAN+rVV10 relaxation, perturbation theory with a field and Allen–Feldman sums in our DFT code (100 atoms): 895 s on 16 vCPUs (AMD EPYC)."]}